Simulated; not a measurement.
{"formula": "CaPb2P2", "space_group": "P6_3/mmc", "property": "one free layer's structure and bands, and the energy to peel it off the crystal", "method": {"name": "r²SCAN+rVV10, with HSE06 for the gap that is marked so", "program": "dft", "known_error": "In our tests its exfoliation energies lay within the wide scatter of measurements for three crystals and 35% under the one measurement for a fourth, the gaps of 11 monolayers were on average a fifth narrower than tunnelling spectra give on a substrate (which itself narrows them), and the ionisation energies of three dichalcogenides were within 0.15 eV of the usual values on a substrate, so that with the narrow gaps their affinities came out 0.4 to 0.6 eV too large, while wide-gap BN's ionisation energy was 1.5 eV too small. Those tests were all without HSE06."}, "notes": ["The layer's other figures leave out spin–orbit coupling.", "The layer was relaxed with about 14 Å of vacuum between its images, keeping its symmetry, and wasn't tested for distortions or unstable vibrations. Its cell is converged to about 0.3% by its stress, with any steps made between relaxations in fixed cells.", "The space group and the ground state are the bulk crystal's, as are the sizes of the errors in the later notes, though their warnings about the method hold for the layer too.", "The remaining notes are on the crystal's structure and ground state.", "Without spin–orbit coupling, the gap in r²SCAN+rVV10 of a compound of Pb, Bi or Po can be far wider than the real one, as it is in PbTe and Bi₂Te₃."], "caution": "Some of these results are doubtful; see the notes after them.", "values": {"exfoliation_energy_meV_per_Å2": 12.7, "exfoliation_energy_meV_per_atom": 36, "exfoliation_energy_from_a_better_stacking_meV_per_Å2": 23.3, "layer_band_gap_eV": 1.39, "layer_gap_is_direct": false, "layer_least_direct_gap_eV": 1.67, "layer_valence_top_at": "a point 0.1 of the way from Γ to M", "layer_conduction_bottom_at": "a point 0.7 of the way from Γ to M", "layer_band_gap_hse06_eV": 1.61, "layer_band_gap_with_spin_orbit_eV": 1.25, "layer_ionisation_energy_eV": 4.1, "layer_electron_affinity_eV": 2.71, "layer_magnetic_order": "none", "layer_thickness_between_outermost_nuclei_Å": 6.47, "layer_strain_when_freed_percent": -0.3, "layer_spacing_in_the_crystal_Å": 10.48, "shortest_contact_between_layers_Å": 4.04}, "structure": {"free_layer": {"layer_group_in_its_standard_setting": "p-3m1", "cell": {"a": 4.027, "b": 4.027, "gamma": 120.0}, "columns": ["element", "x", "y", "height_Å"], "atoms": [["Ca", 0.0, 0.0, 0.0], ["Pb", 0.3333, 0.6667, -3.234], ["Pb", 0.6667, 0.3333, 3.234], ["P", 0.6667, 0.3333, -1.765], ["P", 0.3333, 0.6667, 1.765]], "relaxed_in": "r²SCAN+rVV10"}, "bulk_crystal": {"cell": {"a": 4.038, "c": 20.968}, "sites": [["Ca", "2a", 0, 0, 0], ["Pb", "4f", "1/3", "2/3", 0.1538], ["P", "4f", "1/3", "2/3", 0.5839]], "relaxed_in": "r²SCAN+rVV10", "starting_structure": "a calculated one, made by putting other elements into a structure from the Materials Project or the Crystallography Open Database and relaxing it with the learned potential PET-OMat"}}, "ground_state": {"method": "r²SCAN+rVV10", "program": "dft", "energy_above_hull_meV_per_atom": 32, "magnetic_order": "none"}, "notes_on_the_results": {"notes": ["By an estimate from runs of rigid layers, the crystal would gain 10.7 meV/Å² by sliding its layers to another stacking.", "Where the edges lie is less sure than the gap, since other valleys may come close.", "In HSE06, by the DFT code, at the same positions and without spin–orbit coupling, the layer's gap is 1.61 eV, indirect by 0.26 eV. The crystal's gap in HSE06 is 0.54 eV.", "In the DFT code's r²SCAN+rVV10, the layer's gap is 1.25 eV with spin–orbit coupling and 1.39 eV without.", "The shortest contact between the crystal's layers is Pb–Pb, which may be partly a chemical bond, unlike those in the van der Waals crystals of our tests.", "The remaining notes are on the crystal's structure and ground state.", "The crystal lies 32 meV per atom above another structure of this formula, one from Alexandria in space group R-3m."]}, "run_times": {"this_property": ["r²SCAN+rVV10 single point, 14 runs: from 4 s (5 atoms, 36 k-points, cell with vacuum) to 31 s (10 atoms, 128 k-points) on 4 vCPUs, summing to 4.1 min.", "r²SCAN+rVV10 single point, 4 runs (10 atoms, 128 k-points): 8 to 12 s each on 16 vCPUs (AMD EPYC), summing to 38 s.", "r²SCAN+rVV10 relaxation in a fixed cell, 3 runs (5 atoms, 64 k-points, cell with vacuum): from 10 s (2 steps) to 13 s (5 steps) on 4 vCPUs (Intel Xeon), summing to 36 s.", "r²SCAN+rVV10 single point with band energies, 6 runs (5 atoms, 36 k-points, cell with vacuum): from 5 s (bands at 33 k-points) to 15 s (bands at 51 k-points) on 4 vCPUs, summing to 72 s.", "HSE06 single point with band energies, 2 runs (98 k-points): 17 s (5 atoms, bands at 4 k-points, cell with vacuum) and 17 s (10 atoms, bands at 2 k-points) on 16 vCPUs (AMD EPYC).", "r²SCAN+rVV10+SOC single point with band energies (5 atoms, 25 k-points, bands at 11 k-points, cell with vacuum): 18 s on 4 vCPUs (Intel Xeon).", "r²SCAN+rVV10+SOC single point with band energies (5 atoms, 25 k-points, with a search for the band edges over many further k-points, cell with vacuum): 7 s on 16 vCPUs (Intel Xeon).", "Together these used 46 vCPU-minutes."]}}